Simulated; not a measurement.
{"formula": "LaHfCo6B4", "space_group": "Pmmm", "property": "a calculation that gave no result", "of": {"calculation": "magnetocrystalline anisotropy", "settings": {"functional": "r2SCAN", "self-consistent": false}}, "method": {"name": "magnetocrystalline anisotropy, for the crystal as relaxed in r²SCAN", "program": "dft"}, "notes": ["The remaining notes are on the crystal's structure and ground state.", "r²SCAN puts the magnetic metals Cr, Fe and Co too low in energy beside many of their compounds, so one that has been made can seem unstable, most of all where that element is among its competing phases.", "r²SCAN can give a metal moments that are too large, or that the real one lacks, and can choose the wrong order."], "structure": {"cell": {"a": 2.939, "b": 5.036, "c": 8.727}, "sites": [["La", "1a", 0, 0, 0], ["Hf", "1g", 0, 0.5, 0.5], ["Co", "1d", 0.5, 0, 0.5], ["Co", "1f", 0.5, 0.5, 0], ["Co", "4v", 0.5, 0.2567, 0.2625], ["B", "2q", 0, 0, 0.3392], ["B", "2r", 0, 0.5, 0.1735]], "relaxed_in": "r²SCAN", "starting_structure": "a calculated one, made by putting other elements into a structure from the Materials Project or the Crystallography Open Database and relaxing it with the learned potential PET-OMat"}, "ground_state": {"method": "r²SCAN", "program": "dft", "energy_above_hull_meV_per_atom": 85, "magnetic_order": "antiferromagnetic"}, "notes_on_the_results": {"notes": ["The anisotropy is not settled, since the spins' response to spin–orbit coupling comes out unstable. An unstable response may be the method's fault, or the calculated collinear order may be no minimum."]}, "run_times": {"this_calculation": ["r²SCAN single point with force-theorem magnetic anisotropy, stopped by an error, 3 runs (24 atoms, 195 k-points, spin-polarised): 2.2 to 15 min each on 16 vCPUs (AMD EPYC), summing to 20 min."]}}